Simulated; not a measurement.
{"formula": "CsRbRe2O8", "space_group": "R-3m", "property": "band gap", "method": {"name": "HSE06, without phonons or spin–orbit coupling, but for the values that name the coupling", "program": "dft"}, "notes": ["HSE06's band edges were sought on its k-mesh, at points where the ground state's bands lie at or near their edges, and where its own levels pointed to a narrower gap. So a place that symmetry doesn't fix is usually taken from those bands, and is only rough.", "The change that spin–orbit coupling makes to the gap is from HSE06 made self-consistent with it.", "Coordinates of k are in the reciprocal axes of the conventional cell."], "values": {"band_gap_eV": 5.97, "gap_type": "indirect", "valence_top_at": "zone-boundary point k = (0.5, 0, 0.5)", "conduction_bottom_at": "zone-boundary point k = (0, 0.5, 1)", "least_direct_gap_eV": 6.09, "least_direct_gap_at": "near k = (0.25, 0, 1.1)", "band_gap_with_spin_orbit_eV": 5.95, "least_direct_gap_with_spin_orbit_eV": 6.07}, "structure": {"cell": {"a": 6.234, "c": 21.592}, "sites": [["Cs", "3a", 0, 0, 0], ["Rb", "3b", 0, 0, 0.5], ["Re", "6c", 0, 0, 0.2351], ["O", "6c", 0, 0, 0.1547], ["O", "18h", 0.1508, 0.8492, 0.2619]], "relaxed_in": "r²SCAN", "starting_structure": "a calculated one from the Alexandria database"}, "ground_state": {"method": "r²SCAN", "program": "dft", "energy_above_hull_meV_per_atom": 26, "band_gap_eV": 4.89, "band_gap_with_spin_orbit_eV": 4.87, "magnetic_order": "none"}, "notes_on_the_results": {"notes": ["The remaining notes are on the crystal's structure and ground state.", "The crystal's relaxation began in space group C2/m with 12 atoms in the primitive cell, and ended within 0.03 Å of the higher symmetry of space group R-3m."], "on_the_method": {"known_error": "In our tests on 35 oxides of early transition metals to which it gave over 4 eV, HSE06's gap was always wider than the measured one, mostly an edge of absorption, by 1.0 eV on average."}}, "run_times": {"this_property": ["HSE06 single point with band energies, 2 runs (12 atoms): 14 s (16 k-points, bands at 2 k-points) and 24 s (3×3×3 k-mesh, bands at 8 k-points) on 16 vCPUs (Intel Xeon).", "HSE06+SOC single point with band energies (12 atoms, 16 k-points, bands at 2 k-points): 1.8 min on 16 vCPUs (Intel Xeon).", "Together these used 39 vCPU-minutes."]}}